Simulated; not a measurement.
{"formula": "Sc3Mg2Al", "space_group": "P4/mmm", "property": "electric field gradients and quadrupole couplings", "method": {"name": "r²SCAN", "program": "dft", "known_error": "In our tests on 74 crystals, none a known magnet or with a U, 83 quadrupole couplings lay typically 10% from the measured ones, but small ones can be far off, and in four salts with nearly degenerate d orbitals Fe's Mössbauer splittings were mostly 1.6 to 3 times too large."}, "notes": ["The gradients are for atoms at rest. Vzz is the tensor's principal value of largest size. A coupling is the size of eQVzz/h, for the isotope's tabulated quadrupole moment Q (Stone, IAEA, INDC(NDS)-0833, 2021). A site's number counts its element's sites in the structure's order.", "The gradients are those of the magnetic state, whose order, uneven filling of the orbitals or slight distortion can give a site a gradient or an asymmetry that the structure's symmetry forbids. Where it makes a site's atoms differ, the largest is given. An NQR line leaves out the hyperfine field of that order, which would split it."], "caution": "Some of these results are doubtful; see the notes after them.", "structure": {"cell": {"a": 3.481, "c": 10.805}, "sites": [["Sc", "1a", 0, 0, 0], ["Sc", "2g", 0, 0, 0.3478], ["Mg", "2h", 0.5, 0.5, 0.1726], ["Al", "1d", 0.5, 0.5, 0.5]], "relaxed_in": "r²SCAN", "starting_structure": "a calculated one from the Alexandria database"}, "values": {"sites": {"Sc1": {"Vzz_1e21_V_per_m2": 0.61, "asymmetry": 0.0, "isotope": "45Sc", "quadrupole_coupling_size_MHz": 3.24, "highest_NQR_line_MHz": 0.695}, "Sc2": {"Vzz_1e21_V_per_m2": -0.33, "asymmetry": 0.0, "isotope": "45Sc", "quadrupole_coupling_size_MHz": 1.74, "highest_NQR_line_MHz": 0.372}, "Mg": {"Vzz_1e21_V_per_m2": 0.31, "asymmetry": 0.0, "isotope": "25Mg", "quadrupole_coupling_size_MHz": 1.51, "highest_NQR_line_MHz": 0.454}, "Al": {"Vzz_1e21_V_per_m2": -1.03, "asymmetry": 0.0, "Vzz_axis": "along c", "isotope": "27Al", "quadrupole_coupling_size_MHz": 3.64, "highest_NQR_line_MHz": 1.09}}}, "ground_state": {"method": "r²SCAN", "program": "dft", "energy_above_hull_meV_per_atom": 19, "magnetic_order": "ferromagnetic", "kind_of_order_is_decided_in_this_method": false}, "notes_on_the_results": {"notes": ["By Löwdin's projections, Al's p orbital along the axis of Vzz holds 1.08 electrons, and the two across it 0.85 each on average. These counts move charge from anions to cations, so they compare only between sites with like neighbours, and to about 0.03 electron. In our tests such counts followed large changes of a gradient, but not always those of about 10%.", "At Sc1, Sc2 and Mg, a coarser mesh of k-points may change the gradient by up to a quarter, or by 0.04 × 10²¹ V/m² where it is small.", "The remaining notes are on the crystal's structure and ground state.", "The magnetic order is undecided, since the lowest states are too close to rank with confidence. DFT often gives a metal weak moments that the real one lacks, so this one's may not be real."]}, "run_times": {"this_property": ["r²SCAN single point with electric field gradients, 2 runs (6 atoms, spin-polarised): 17 s (1,352 k-points) and 29 s (2,890 k-points) on 16 vCPUs (AMD EPYC).", "r²SCAN single point (6 atoms, 784 k-points, spin-polarised): 40 s on 4 vCPUs (AMD EPYC).", "Together these used 15 vCPU-minutes."]}}